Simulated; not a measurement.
{"step": "Al(acac)(CH3)2* → Al(CH3)2* + acac*", "abbreviations": {"acac": "acetylacetonate, C5H7O2"}, "face": "Ru(10-11)", "about": "Part of a network of reactions for the thermal atomic layer deposition of Ru on itself. The slab was cut from the crystal at rev-vdW-DF2's lattice (a = 2.711, c = 4.276 Å), and is 6.5 Å thick, with its lowest 50% of atoms held. In rev-vdW-DF2 its surface energy is 10% above that of the lowest face that was tried, (0001). In rev-vdW-DF2's tests of this slab with Cl, CO and an adatom, a finer k-mesh than the energies' moved an energy of adsorption by up to 0.02 eV (1.0%), a wider cell (where the site was the same) by 0.008 eV (0.4%), and more held layers by 0.09 eV (4.8%), where the percentages are of those energies' mean size.", "method": "Plane-wave PAW DFT in our DFT code. rev-vdW-DF2 made the structures and vibrations, from starts that learned potentials proposed, and r²SCAN+rVV10, optB88-vdW and RPBE are single points on those structures. optB88-vdW is close kin to rev-vdW-DF2, so their agreement shows little, and RPBE has no dispersion, so it binds large fragments too weakly. A star marks what is adsorbed. Each fragment is alone in its cell on a clean face, where a film that grows is crowded and rough. Energies are electronic, with no zero-point energy unless they say so. The slab is Ru96, with its lowest 48 atoms held, in a cell of 1.59 nm² by 25 Å, with a dipole correction. Its k-mesh is 2×2 shifted for structures and 2×2 shifted for energies, which are extrapolated from a Gaussian smearing of 0.2 eV. Each energy had a search for lower electronic states. rev-vdW-DF2's also tested for a magnet, and the other methods have spin only where it found one. Wavenumbers are with the slab held still, so by the reduced mass the stretch of a bond to one of its atoms is too low, by up to about half where that atom is much the lighter. Reactants and products are each at their lowest found, and apart, from runs that aren't among those timed here. Free molecules and solids were relaxed in rev-vdW-DF2 too, in cells and meshes of their own, and each method has one cutoff for them and the slab. Atoms count as bonded within 1.22 times the sum of their covalent radii plus 0.1 Å, and hollows of different stacking aren't told apart.", "search": "The learned potential PET-MAD began 64 scans, and refined the lowest. Another learned potential climbed from 32 copies of the lowest tops. DFT tried 3 of the lowest paths, and a lower one may exist. Moves between sites and conformers are taken to be faster than the step. One calculator jumped between all these structures, which is the likely cause of any warning on its trajectory's energy.", "known_errors": ["Against 15 barriers of small molecules on Ru, Rh, Ir and NiAl, derived from measurements (three are those of functionals that match molecular beams, one of them RPBE), the mean absolute error was 0.41 eV (46% of the mean size) in rev-vdW-DF2, 0.50 (55%) in r²SCAN+rVV10, 0.35 (39%) in optB88-vdW and 0.16 (18%) in RPBE. On average rev-vdW-DF2 put the 7 from the gas 0.56 eV (77%) too low, the 5 splittings on the surface 0.29 eV (31%) too low and the 3 recombinations 0.28 eV (22%) too high. In rev-vdW-DF2, 29 differences between them of over 0.2 eV (0.87 on average) were 58% off, and 86% had the right sign. So rev-vdW-DF2 missed our pass mark (0.2 eV and 25%, with differences under 50% off and 85% right in sign). RPBE met it. Trends between faces are barely tested. No measured case had a halogen, a precursor or a large ligand, or was on Mo or a silicide.", "In all 26 whole reactions that were checked against tabulated enthalpies (of metal halides, carbonyls and RuO₄), all four methods put the way from the gaseous precursor to the film too far uphill, by a mean 1.6 to 1.9 eV a molecule (47% to 57% of the mean size). Their spread doesn't show this error, and how it's shared among the steps is unknown.", "A random 162 steps were searched again on PET-MAD alone, about three times as hard and from another seed. In rev-vdW-DF2 its top was over 0.1 eV lower (about 14% of a typical barrier) in 24, and that much higher in 11. Only 10 of the lower ones were converged saddles that lead to the products, and those were at most 0.5 eV lower.", "As a test of the program alone, VASP made r²SCAN+rVV10 single points on the same structures for 1099 steps of smaller fragments without spin. Its barriers differed from our DFT code's by a mean 0.004 eV (0.6% of their mean size), and by at most 0.03."], "outcome": "On the lowest proposed path DFT couldn't converge this step's saddle, so the barrier is only an estimate, which may be too high or too low. The top is no stationary point: DFT relaxed it with its reacting coordinates held where PET-MAD's path was highest, and with springs on any other bond within the adsorbate that was about to part. Its distances from the slab were held too, as a first relaxation slid away from that point or was otherwise unsound. ", "reaction_energy_eV": {"rev-vdW-DF2": 0.58, "r²SCAN+rVV10": 0.6, "optB88-vdW": 0.69, "RPBE": 0.46, "range": "0.23 eV, 39% of their mean size (0.11 eV without RPBE)", "signs": "agree"}, "in_rev-vdW-DF2": {"apart": {"Al(acac)(CH3)2*": "Al to 3 Ru; C to 2 Ru (×2); H to 1 Ru; C to 1 Ru (×2); O to 1 Ru (×2)", "Al(CH3)2*": "Al to 3 Ru; C to 1 Ru", "acac*": "C to 1 Ru (×3); H to 1 Ru; C to 2 Ru; O to 2 Ru (×2)"}, "at_the_top": {"bonds_to_the_slab_Å": {"Al1–Ru(s)": [2.75, 3.05, 3.14], "C14–Ru(s)": [2.14], "O15–Ru(s)": [2.02], "C16–Ru(s)": [2.3, 2.34], "C18–Ru(s)": [2.15], "O23–Ru(s)": [2.14]}, "own_bonds_Å": {"Al1–C2": 1.97, "Al1–C6": 2.0, "C10–C14": 1.51, "C14–O15": 1.35, "C14–C16": 1.49, "C16–C18": 1.48, "C18–C19": 1.51, "Al1–O23": 1.84}, "bader_charge_e": -0.58, "bader_charges_e": {"Al1": 2.2, "C2": -0.68, "C6": -0.66, "C10": 0.03, "C14": 0.51, "O15": -1.03, "C16": -0.2, "C18": 0.43, "C19": 0.04, "O23": -1.25}, "work_function_eV": {"clean": 5.2, "with_it": 4.8}, "d_band_centre_of_the_bonded_atoms_when_clean_eV": -1.38, "largest_move_of_a_slab_atom_Å": 0.12, "wavenumbers_cm-1": "49i 37 51 88 101 106 119 132 150 161 173 186 199 233 242 253 272 288 332 345 396 419 449 513 517 548 567 585 614 638 651 702 759 831 925 939 969 988 1002 1056 1134 1153 1158 1168 1184 1277 1336 1338 1343 1357 1392 1398 1400 1403 1415 1418 2735 2809 2898 2904 2906 2923 2969 2972 2983 2992 2993 2998 3022"}}, "notes": ["Whatever has over nine atoms other than H is in a wider cell than the rest. Each energy is taken against its own cell's clean slab.", "No barrier was sought between the gas and its adsorbed state."], "run_times": ["a search for a fragment's poses with the learned potential PET-MAD (119 atoms): 1,028 s on 16 vCPUs (AMD EPYC).", "a search for a step's saddles with the learned potential PET-MAD (119 atoms): 5,251 s on 16 vCPUs (AMD EPYC).", "rev-vdW-DF2 search for a saddle and its ends in our DFT code, with the learned potential PET-MAD choosing the steps (119 atoms): 9,259 s on 16 vCPUs (AMD EPYC).", "rev-vdW-DF2 relaxation of a slab in our DFT code (96 atoms): 107 s on 16 vCPUs (Intel Xeon).", "rev-vdW-DF2 single point on a slab in our DFT code, with a search for lower electronic states, 3 runs (96 to 119 atoms): 45 to 2,832 s each on 16 vCPUs (AMD EPYC, Intel Xeon).", "r²SCAN+rVV10 single point on a slab in our DFT code, with a search for lower electronic states, 2 runs (96 to 119 atoms): 346 to 422 s each on 16 vCPUs (Intel Xeon).", "optB88-vdW single point on a slab in our DFT code, with a search for lower electronic states, 2 runs (96 to 119 atoms): 58 to 93 s each on 16 vCPUs (AMD EPYC).", "RPBE single point on a slab in our DFT code, with a search for lower electronic states, 2 runs (96 to 119 atoms): 39 to 77 s each on 16 vCPUs (AMD EPYC).", "searches for saddles and their ends with a learned potential, and not DFT (119 atoms): 47 s on one shared H100.", "rev-vdW-DF2 relaxation of a held top in our DFT code, with the learned potential PET-MAD choosing the steps (119 atoms): 262 s on 16 vCPUs (AMD EPYC).", "rev-vdW-DF2 force constants of an adsorbate by finite differences in our DFT code, 4 runs (119 atoms): 950 to 4,114 s each on 16 vCPUs (AMD EPYC, Intel Xeon)."]}